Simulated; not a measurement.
{"formula": "BaSrCeCrO6", "space_group": "P1", "property": "refractive index and optical absorption", "method": {"name": "r²SCAN+U by independent particles, moved to HSE06's gap, without excitons, local fields, phonons or spin–orbit coupling", "program": "dft", "known_error": "We have no test on magnets, and in our tests on 54 other crystals with direct gaps over 1.2 eV, it missed the refractive index measured below the gap by 3% on average."}, "notes": ["The onsets share the error of HSE06's gap. In our tests on 44 magnetic insulators of 3d metals, HSE06 missed the measured gap, mostly an edge of absorption, by 0.7 eV on average, and was usually too wide.", "The remaining notes are on the crystal's structure and ground state.", "r²SCAN+U can choose the wrong magnetic order, or give one to a crystal that really has none.", "With a U, an order of the d orbitals can distort a crystal far more than it really does."], "caution": "Some of these results are doubtful; see the notes after them.", "values": {"refractive_index_at_long_wavelengths": 2.2, "electronic_permittivity": 4.86, "refractive_index_at_589_nm": 2.3, "refractive_index_at_589_nm_by_polarisation": {"at 54° from c": 2.23, "at 28° from a": 2.33, "at 30° from b": 2.35}, "birefringence_at_long_wavelengths": 0.078, "birefringence_at_589_nm": 0.114, "abbe_number": null, "onset_of_direct_absorption_at_1_per_μm_eV": 3.0, "onset_above_band_gap_eV": 0.63, "onset_of_direct_absorption_at_10_per_μm_eV": 3.83, "direct_absorption_at_589_nm_per_μm": 0, "efficiency_of_an_ideal_solar_cell_0.5_μm_thick_by_direct_absorption_percent": 7.4}, "structure": {"cell": {"a": 5.789, "b": 5.822, "c": 5.837, "alpha": 119.88, "beta": 119.32, "gamma": 90.37}, "sites": [["Ba", "1a", 0, 0, 0], ["Sr", "1a", 0.4966, 0.5003, 0.9899], ["Ce", "1a", 0.2509, 0.7484, 0.4996], ["Cr", "1a", 0.7536, 0.2499, 0.5005], ["O", "1a", 0.0118, 0.0571, 0.5102], ["O", "1a", 0.0169, 0.5103, 0.9758], ["O", "1a", 0.4946, 0.4608, 0.5118], ["O", "1a", 0.4957, 0.9803, 0.0249], ["O", "1a", 0.5582, 0.0257, 0.5407], ["O", "1a", 0.914, 0.4876, 0.4436]], "relaxed_in": "r²SCAN+U (U = 1 eV on Ce and 1 eV on Cr)", "starting_structure": "a calculated one from the Alexandria database"}, "ground_state": {"method": "r²SCAN+U", "program": "dft", "energy_above_hull_meV_per_atom": 77, "magnetic_order": "antiferromagnetic"}, "notes_on_the_results": {"notes": ["Every transition is moved up by 1.57 eV, which makes the least direct gap 2.38 eV, as in HSE06. That is also its band gap, to within 0.02 eV.", "The transition across r²SCAN+U's least direct gap is forbidden or nearly so: its Kane energy 2|p|²/m is under 0.01 eV. No transition at that point up to 3.0 eV higher has a mean Kane energy of 1 eV.", "Direct absorption that is under 1 per μm, but can still matter in a thick piece, begins at the least direct gap of 2.38 eV.", "Some polarisation reaches 1 per μm at 2.56 eV, and at 3.78 eV all of them do, a spread of 1.23 eV. The first polarisation lies at 11° from b and the last nearly perpendicular to the ab plane, 81° apart. In between, the strongest absorption falls back to 0.85 per μm, at 2.90 eV.", "Up to 9 eV, the mean ε₂, smoothed by 0.1 eV, has peaks of 3.3 at 4.1 eV, 4.7 at 5.5 eV and 4.3 at 6.9 eV.", "The mean index rises by 0.0929 from 656 to 486 nm, for an Abbe number of 14.0, which doesn't count, since the crystal absorbs at or near those wavelengths.", "Sunlight (AM1.5G) offers 7.9 mA/cm² above the band gap of 2.37 eV, of which a film 500 nm thick on a mirror, with no reflection at its front, absorbs 3.9. With only the radiative loss of a perfect absorber with that gap, a film's efficiency would be 7.4%. That is as uncertain as the absorption near the edge.", "The shift exceeds the gap that it corrects, so the strength of the absorption near the edge is uncertain. Where that absorption is strong, the index is uncertain too, even at long wavelengths. In a magnet one shift for all transitions is crude, and those within an ion's own shell, which colour many such crystals, are missing. r²SCAN+U misplaces the f levels of Ce, so the transitions from or to them are unreliable.", "The remaining notes are on the crystal's structure and ground state.", "The crystal's structure is within 0.1 Å of space group Cm.", "The crystal's relaxation began in space group F-43m with 10 atoms in the primitive cell, and didn't keep that symmetry.", "In our tests on oxides of tetravalent or pentavalent Cr, so narrow a gap in r²SCAN with a U was typically a quarter of HSE06's. So it may be several times too narrow, though the only one that we could set against measurement was too wide."]}, "run_times": {"this_property": ["HSE06 single point with band energies (20 atoms, 24 k-points, bands at 5 k-points, spin-polarised): 10 min on 16 vCPUs (Intel Xeon).", "r²SCAN+U single point with independent-particle optics, 2 runs (20 atoms, 150 k-points, spin-polarised): 5.3 min (1 k-point for the optics, 80 empty bands) and 66 min (115 empty bands, k·p interpolation between the k-points) on 16 vCPUs (Intel Xeon).", "Together these used 22 vCPU-hours."]}}